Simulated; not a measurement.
{"reaction": "Rh(MeCp)(C4H6) → Rh(MeCp) + butadiene", "what": "Loss of C4H6 from (butadiene)(methylcyclopentadienyl)rhodium as a neutral molecule, in the gas", "ligands": {"MeCp": "methylcyclopentadienyl", "C4H6": "butadiene"}, "about": "Each species is calculated as one uncharged molecule in vacuum, in its lowest form found, whatever its form in a real solid, liquid or vapour. Molecules are chosen to fill series, and some have never been made.", "series": ["Loss of C4H6 from M(MeCp)(C4H6) as a neutral molecule, in the gas", "Loss of L from Rh(MeCp)L as a neutral molecule, in the gas", "Loss of C4H6 from Rh(C4H6)Z as a neutral molecule, in the gas"], "method": {"program": "The DFT code, in Gaussian basis sets, with all electrons and scalar relativity (X2C).", "structures": "Shapes, conformers and spins were searched with the learned potential OrbMol-v2. The lowest few of each spin were then relaxed in PBE0-D3(BJ), which also gave the harmonic vibrations. That used x2c-TZVPPall on C and H, and the energies' basis on other atoms.", "energies": "Single points on those structures, each with a search for lower electronic states, in x2c-TZVPPall (quadruple zeta from K on) with added diffuse functions, and with no counterpoise correction. Open shells are unrestricted, and so is a singlet where that lowers it. Each species has the spin that is lowest in ωB97M-V, which is the main method. ωB97M(2) is a double hybrid. Its second-order term can fail badly for a partly filled d shell, above all in the first row.", "CCSD(T)": "On restricted Hartree–Fock orbitals, in x2c-TZVPPall, plus MP2's change on going to x2c-QZVPPall with added diffuse functions. Hf to Hg instead have cc-pwCVTZ-PP and cc-pwCVQZ-PP, with core potentials. The valence is correlated, with any shells just under it, and the rest is frozen. It isn't extrapolated to a complete basis.", "thermal_terms": "An ideal gas at 1 bar, of rigid rotors with PBE0-D3(BJ)'s unscaled harmonic vibrations. The entropy of modes under about 100 cm⁻¹ is damped by Grimme's formula. Only one conformer counts, so entropies and free energies of floppy molecules are rough. All the methods share these terms, and the spin–orbit shift.", "charges_and_bond_orders": "Intrinsic charges and spin populations come from the DFT code's own form of intrinsic atomic orbitals, and bond orders are Wiberg–Mayer indices in similar orbitals.", "spin_orbit_coupling": "Its shift is that of self-consistent two-component PBE0, in a triple-zeta basis with spin–orbit core potentials on heavy atoms. A light degenerate radical has its first-order lowering instead, and a free F, Cl or Br atom has its hydride's shift plus that lowering (an atom's from the DFT code's built-in PBE atom)."}, "check_against_measurements": "This reaction counts as unchecked, as the check had too few cases like it. On 25 measured binding enthalpies of neutral ligands (mostly CO on transition metals, and amines and ethers on group 13), ωB97M-V is off by a mean of 13 kJ/mol (12%), and misses the marks that were set beforehand.", "check_of_the_search": "Of 139 random reactions that were searched again, with 2.5 times the effort and other random starts, 0 of 263 species and 2 of 32 saddles came out over 4 kJ/mol lower. The largest fall in a barrier was 41 kJ/mol (13%). The reaction enthalpies moved by a mean of 0.1 kJ/mol (0.04%). That leaves out 1 whose repeat hadn't ended.", "doubts": ["Some of these results are doubtful; see the notes after them."], "products_less_reactants": {"enthalpy_at_298_K_kJ_per_mol": {"ωB97M-V": 310.6, "PBE0-D3(BJ)": 329.7, "r²SCAN-D4": 350.1, "ωB97M(2)": 371.6, "CCSD(T)": 356.9}, "agreement": "The 5 values agree on its sign. They span 61 kJ/mol, or 20% of ωB97M-V's.", "its_parts_kJ_per_mol": {"ωB97M-V electronic energy": 320.2, "spin–orbit shift": -0.9, "PBE0-D3(BJ) zero-point energy": -13.6, "heating to 298 K": 4.8}, "PBE0-D3(BJ)_entropy_at_298_K_J_per_mol_K": 213, "ωB97M-V_Gibbs_energy_at_1_bar_kJ_per_mol": {"298 K": 247, "500 K": 203, "700 K": 160}, "D3(BJ)_dispersion's_part_of_PBE0's_value_kJ_per_mol": 20.2}, "the_broken_bond_in_PBE0-D3(BJ)": {"ligand": "C4H6", "binds": "by 4 of its 4 possible donor atoms", "distances_Å": {"Rh–C": [2.092, 2.093, 2.121, 2.124]}, "sum_of_those_bonds'_orders": 1.86, "ligand's_intrinsic_charge_e": -0.36, "ligand's_Bader_charge_e": -0.27, "electronic_energy_to_part_the_unrelaxed_fragments_kJ_per_mol": 521, "their_relaxation_afterwards_kJ_per_mol": {"the rest": -2, "the ligand": -178}}, "ceilings_on_the_rate": {"method": "A rough ceiling, as no path was searched: the equilibrium constant, times the rate at which the two products would rejoin if every collision of hard spheres 5 Å across did so, and at most kT/h. A barrier to rejoining, a change of spin or the need to line up makes the real rate lower, perhaps by powers of ten. It's the forward rate alone, in the high-pressure limit, so a small molecule at a reactor's pressure can be far slower, and a surface far faster. The rates aren't checked against measurements, and an error of 10 kJ/mol changes one 8-fold at 300 °C. The methods share their entropies, whose error can be tenfold too, and isn't in the spread.", "200 °C": {"log10_of_the_rate_per_s": {"ωB97M-V": -13.3, "PBE0-D3(BJ)": -15.4, "r²SCAN-D4": -17.7, "ωB97M(2)": -20.0, "CCSD(T)": -18.4}, "spread_across_methods_in_powers_of_ten": 6.7, "in_ωB97M-V": {"set_by": "the products' parting", "ΔH_kJ_per_mol": 310, "log10_of_the_prefactor_of_exp(−ΔH/RT)_per_s": 20.9}}, "300 °C": {"log10_of_the_rate_per_s": {"ωB97M-V": -7.3, "PBE0-D3(BJ)": -9.1, "r²SCAN-D4": -10.9, "ωB97M(2)": -12.9, "CCSD(T)": -11.6}, "spread_across_methods_in_powers_of_ten": 5.6, "in_ωB97M-V": {"set_by": "the products' parting", "ΔH_kJ_per_mol": 309, "log10_of_the_prefactor_of_exp(−ΔH/RT)_per_s": 20.8}}, "400 °C": {"log10_of_the_rate_per_s": {"ωB97M-V": -3.2, "PBE0-D3(BJ)": -4.6, "r²SCAN-D4": -6.2, "ωB97M(2)": -7.9, "CCSD(T)": -6.8}, "spread_across_methods_in_powers_of_ten": 4.7, "in_ωB97M-V": {"set_by": "the products' parting", "ΔH_kJ_per_mol": 307, "log10_of_the_prefactor_of_exp(−ΔH/RT)_per_s": 20.7}}}, "species": [{"species": "Rh(MeCp)(C4H6)", "name": "(butadiene)(methylcyclopentadienyl)rhodium", "formula": "C10H13Rh", "spin": "singlet", "spins_tried": ["singlet", "triplet"], "starts_relaxed": {"by the learned potential": 54, "by DFT, until clearly higher": 4}, "in_PBE0-D3(BJ)": {"bonds_to_the_centre": [{"ligand": "MeCp", "count": 1, "binds": "by 5 of its 5 possible donor atoms", "distances_Å": {"Rh–C": [2.186, 2.191, 2.201, 2.254, 2.255]}, "sum_of_those_bonds'_orders": 1.18, "ligand's_intrinsic_charge_e": -0.35}, {"ligand": "C4H6", "count": 1, "binds": "by 4 of its 4 possible donor atoms", "distances_Å": {"Rh–C": [2.092, 2.093, 2.121, 2.124]}, "sum_of_those_bonds'_orders": 1.86, "ligand's_intrinsic_charge_e": -0.36}], "angles_degrees": {"C4H6–Rh–MeCp": [175]}, "centre's_charge_e": {"intrinsic": 0.71, "Bader": 0.49}, "dipole_moment_D": 0.97, "highest_filled_level_eV": -5.57, "orbital_gap_eV": 5.34, "zero_point_energy_kJ_per_mol": 527.0, "entropy_at_298_K_J_per_mol_K": 424, "strongest_harmonic_infrared_bands_[cm⁻¹,km/mol]": [[820, 44], [1051, 19], [3047, 32], [3132, 40], [3213, 26]], "atoms_Å": "Rh 0.000 0.000 0.000; C -0.549 -0.899 1.993; C 0.228 -1.816 1.222; C -0.186 -3.189 0.819; C 1.509 -1.227 1.009; C 1.489 0.068 1.599; C 0.227 0.258 2.229; H -1.561 -1.070 2.328; H 0.330 -3.504 -0.088; H -1.259 -3.241 0.635; H 0.052 -3.908 1.608; H 2.339 -1.687 0.497; H 2.304 0.775 1.596; H -0.083 1.136 2.773; C -0.881 -0.701 -1.797; C -1.564 0.450 -1.316; C -0.769 1.610 -1.095; C 0.619 1.489 -1.383; H -0.177 -0.623 -2.618; H -1.414 -1.646 -1.761; H -2.594 0.424 -0.981; H -1.190 2.471 -0.592; H 0.954 1.025 -2.304; H 1.271 2.276 -1.023"}}, {"species": "Rh(MeCp)", "name": "(methylcyclopentadienyl)rhodium", "formula": "C6H7Rh", "spin": "triplet", "⟨S²⟩_in_ωB97M-V": 2.005, "spins_tried": ["singlet", "triplet", "quintet"], "electronic_energies_of_other_low_spins_over_this_one_kJ_per_mol": {"broken-symmetry singlet (a mixture of spins, with ⟨S²⟩ = 1.00 in ωB97M-V)": {"ωB97M-V": 23.8, "PBE0-D3(BJ)": 25.0, "r²SCAN-D4": 22.3, "ωB97M(2)": 21.9}}, "starts_relaxed": {"by the learned potential": 58, "by DFT, until clearly higher": 3}, "in_PBE0-D3(BJ)": {"bonds_to_the_centre": [{"ligand": "MeCp", "count": 1, "binds": "by 5 of its 5 possible donor atoms", "distances_Å": {"Rh–C": [2.225, 2.225, 2.23, 2.23, 2.235]}, "sum_of_those_bonds'_orders": 1.57, "ligand's_intrinsic_charge_e": -0.47}], "centre's_charge_e": {"intrinsic": 0.47, "Bader": 0.29}, "centre's_intrinsic_spin_population": 1.41, "dipole_moment_D": 1.34, "highest_filled_level_eV": -4.73, "orbital_gap_eV": 2.83, "zero_point_energy_kJ_per_mol": 289.4, "entropy_at_298_K_J_per_mol_K": 360, "strongest_harmonic_infrared_bands_[cm⁻¹,km/mol]": [[782, 72], [838, 16], [1040, 31], [3036, 42], [3132, 14]], "atoms_Å": "Rh 0.000 0.000 0.000; C -0.819 -0.498 -2.008; C 0.297 0.375 -2.184; C 0.289 1.685 -2.894; C 1.443 -0.300 -1.667; C 1.039 -1.579 -1.184; C -0.363 -1.701 -1.395; H -1.830 -0.292 -2.327; H 1.071 2.346 -2.518; H -0.668 2.194 -2.780; H 0.463 1.547 -3.967; H 2.453 0.082 -1.682; H 1.685 -2.331 -0.760; H -0.968 -2.563 -1.160"}}, {"species": "butadiene", "name": "1,3-butadiene", "formula": "C4H6", "smiles": "C=CC=C", "spin": "singlet"}], "notes_on_the_results": {"doubts": ["ωB97M-V's reaction energy is 46 kJ/mol below CCSD(T)'s 367 (both electronic), so the main value is unsure."]}, "run_times": ["search over shapes, conformers and spins, with the learned potential OrbMol-v2, 3 runs (10 to 24 atoms): 28 to 253 s each on 4 vCPUs (AMD EPYC).", "PBE0-D3(BJ) relaxations and vibrations, in the DFT code (24 atoms): 427 s on 16 vCPUs (AMD EPYC).", "single points in four functionals, with PBE0's charges and bond orders, in the DFT code (24 atoms): 148 s on 16 vCPUs (AMD EPYC).", "PBE0-D3(BJ) relaxations and vibrations, in the DFT code (14 atoms): 508 s on 8 vCPUs (AMD EPYC).", "single points in four functionals, with PBE0's charges and bond orders, in the DFT code, 2 runs (14 atoms): 228 to 417 s each on 8 vCPUs (AMD EPYC).", "PBE0-D3(BJ) relaxations and vibrations, in the DFT code (10 atoms): 17 s on 4 vCPUs (AMD EPYC).", "single points in four functionals, with PBE0's charges and bond orders, in the DFT code (10 atoms): 33 s on 4 vCPUs (AMD EPYC).", "PBE0 single points without and with spin–orbit coupling, in the DFT code (24 atoms): 19 s on 8 vCPUs (AMD EPYC).", "CCSD(T) in a triple-zeta basis, and MP2 in a quadruple-zeta one, in the DFT code (24 atoms): 49 s on one H100.", "PBE0 single points without and with spin–orbit coupling, in the DFT code, 2 runs (10 to 14 atoms): 4 to 179 s each on 4 vCPUs (AMD EPYC).", "CCSD(T) in a triple-zeta basis, and MP2 in a quadruple-zeta one, in the DFT code (14 atoms): 1,435 s on 16 vCPUs (AMD EPYC).", "CCSD(T) in a triple-zeta basis, and MP2 in a quadruple-zeta one, in the DFT code (10 atoms): 13 s on 8 vCPUs (AMD EPYC).", "PBE0-D3(BJ) single points of the two unrelaxed fragments, in the DFT code (14 atoms): 15 s on 8 vCPUs (AMD EPYC)."]}